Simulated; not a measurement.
{"formula": "In2SnGeBr6", "space_group": "P4mm", "property": "effective masses", "method": {"name": "r²SCAN+rVV10 without spin–orbit coupling or phonons, as the bare bands' conductivity masses, averaged over each edge's carriers at 300 K", "program": "The DFT code and BoltzTraP2 26.3.1", "known_error": "In our tests against HSE06 with spin–orbit coupling, r²SCAN's mean masses were 8% off for the electrons of 12 semiconductors and 13% off for the holes of nine, which were mostly too light."}, "notes": ["A carrier's mass is the harmonic mean over directions.", "The distance to the next band is the least at one k-point, among the states within 0.1 eV of the edge.", "Spin–orbit coupling on its heavy atoms can change the masses markedly.", "The remaining notes are on the crystal's structure and ground state.", "With spin–orbit coupling a gap in r²SCAN+rVV10 is usually too narrow, so it needn't be nearer the real one than the gap without."], "caution": "The crystal's structure or ground state is in some doubt; see the notes after the results.", "structure": {"cell": {"a": 7.932, "c": 5.719}, "sites": [["In", "2c", 0.5, 0, 0], ["Sn", "1a", 0, 0, 0.3606], ["Ge", "1b", 0.5, 0.5, 0.3712], ["Br", "1a", 0, 0, 0.8481], ["Br", "1b", 0.5, 0.5, 0.8037], ["Br", "4d", 0.2563, 0.2563, 0.3129]], "relaxed_in": "r²SCAN+rVV10", "starting_structure": "a calculated one from the Alexandria database"}, "values": {"electron_mass_mₑ": 0.25, "electron_masses_by_direction_mₑ": {"in the ab plane": 0.19, "along c": 0.83}, "electron_density_of_states_mass_mₑ": 0.63, "effective_density_of_conduction_states_at_300_K_per_cm3": 1.3e+19, "conduction_bottom_at": "Z", "distance_to_the_next_conduction_band_eV": 0.0, "hole_mass_mₑ": 0.12, "hole_masses_by_direction_mₑ": {"in the ab plane": 0.11, "along c": 0.14}, "hole_density_of_states_mass_mₑ": 0.11, "effective_density_of_valence_states_at_300_K_per_cm3": 9.2e+17, "valence_top_at": "Z", "distance_to_the_next_valence_band_eV": 2.11}, "ground_state": {"method": "r²SCAN+rVV10", "program": "dft", "energy_above_hull_meV_per_atom": 159, "magnetic_order": "none"}, "notes_on_the_results": {"notes": ["Two bands meet at the conduction bottom, to within 5 meV.", "The remaining notes are on the crystal's structure and ground state.", "The crystal's strongest bonds, judged by their lengths, formed layers before its relaxation, and now form a three-dimensional network.", "At its size, the gap in r²SCAN+rVV10 is typically 20 to 40% too narrow, by our tests, and can be under half the real one."]}, "run_times": {"this_property": ["r²SCAN+rVV10 single point with band energies, 2 runs (10 atoms, 72 k-points): 14 s (bands at 1 k-point) and 24 s (bands at 26 k-points) on 4 vCPUs (Intel Xeon).", "r²SCAN+rVV10 single point with band energies, 5 runs (10 atoms, 72 k-points): from 7 s (bands at 159 k-points) to 31 s (bands at 320 k-points) on 16 vCPUs, summing to 97 s.", "BoltzTraP2, band interpolation and Boltzmann transport (10 atoms, 4 bands, 484 irreducible k-points): 7 s on 4 vCPUs (Intel Xeon).", "Together these used 29 vCPU-minutes."]}}